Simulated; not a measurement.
{"formula": "C16H48Si8", "space_group": "P-1", "property": "relaxed structure and formation energy", "method": {"name": "r²SCAN+rVV10", "program": "dft", "known_error": "On molecular and organic crystals with hydrogen in our tests, none with a Hubbard U, it put 14 formation energies 0.1 eV per atom below their measured enthalpies, and made volumes 5% too small, on average. Its competing phases and elements may have used any of our builds. Put on one zero, their energies agreed within 0.13 meV per atom in nine of ten, but about one magnetic run in fifty ended in another state."}, "notes": ["The hull is built from a list of measured and predicted phases of these elements, in the same method. Most of those were relaxed by a learned potential and then loosely by DFT, which in a few left the potential's cell as it was.", "The formation energy leaves out zero-point energy, which matters with so much hydrogen.", "The cohesive energy is relative to free atoms, and not to free molecules.", "An organic compound can lie far above the hull and still keep, since its bonds change only over high barriers.", "The groups are judged by their atoms' distances, and leave out bonds to metals.", "A label such as Si1 counts that element's sites, in the structure's order.", "The formation energy is relative to diamond Si, graphite and H₂ molecules.", "Another structure of this formula may hold other molecules, as an isomer does, and then isn't a form of the same compound.", "In a crystal of molecules, the gap in r²SCAN+rVV10 was typically 35 to 45% narrower than by G₀W₀ in our tests."], "caution": "Some of these results are doubtful; see the notes after them.", "structure": {"cell": {"a": 9.007, "b": 9.068, "c": 9.638, "alpha": 78.5, "beta": 80.63, "gamma": 66.67}, "sites": [["Si", "2i", 0.0372, 0.139, 0.0622], ["Si", "2i", 0.022, 0.8839, 0.1618], ["Si", "2i", 0.189, 0.1238, 0.6613], ["Si", "2i", 0.2693, 0.6837, 0.2321], ["C", "2i", 0.1262, 0.1536, 0.4778], ["C", "2i", 0.1121, 0.6804, 0.855], ["C", "2i", 0.2424, 0.3024, 0.6691], ["C", "2i", 0.2458, 0.1431, 0.0589], ["C", "2i", 0.2496, 0.4806, 0.2673], ["C", "2i", 0.3256, 0.7201, 0.3983], ["C", "2i", 0.3748, 0.9321, 0.6867], ["C", "2i", 0.4409, 0.68, 0.0912], ["H", "2i", 0.0259, 0.2706, 0.4579], ["H", "2i", 0.135, 0.4151, 0.6654], ["H", "2i", 0.0879, 0.0591, 0.4604], ["H", "2i", 0.0838, 0.6872, 0.7473], ["H", "2i", 0.1065, 0.5674, 0.917], ["H", "2i", 0.2445, 0.2644, 0.0153], ["H", "2i", 0.2988, 0.2878, 0.7655], ["H", "2i", 0.1607, 0.4745, 0.3579], ["H", "2i", 0.2268, 0.1567, 0.3981], ["H", "2i", 0.2852, 0.1126, 0.166], ["H", "2i", 0.2324, 0.7258, 0.4873], ["H", "2i", 0.328, 0.3166, 0.5778], ["H", "2i", 0.2366, 0.6738, 0.8487], ["H", "2i", 0.2106, 0.456, 0.1757], ["H", "2i", 0.3366, 0.0581, -0.0069], ["H", "2i", 0.3471, 0.8331, 0.3808], ["H", "2i", 0.3534, 0.8284, 0.6658], ["H", "2i", 0.4114, 0.9043, 0.7945], ["H", "2i", 0.4463, 0.417, 0.8749], ["H", "2i", 0.3656, 0.3825, 0.2918], ["H", "2i", 0.421, 0.6593, 0.9892], ["H", "2i", 0.4599, 0.7942, 0.074], ["H", "2i", 0.4383, 0.621, 0.4297], ["H", "2i", 0.4774, -0.0567, 0.6131]], "relaxed_in": "r²SCAN+rVV10", "before_relaxation": {"source": "a calculated one from the Materials Project", "space_group": "P-1", "cell": {"a": 9.034, "b": 9.247, "c": 9.717, "alpha": 76.69, "beta": 82.16, "gamma": 65.92}, "sites": [["Si", "2i", 0.015, 0.1426, 0.0708], ["Si", "2i", 0.0354, 0.8706, 0.1618], ["Si", "2i", 0.1718, 0.1612, 0.6675], ["Si", "2i", 0.2976, 0.683, 0.2395], ["C", "2i", 0.1261, 0.1579, 0.4834], ["C", "2i", 0.1557, 0.695, 0.8446], ["C", "2i", 0.178, 0.3647, 0.6656], ["C", "2i", 0.2088, 0.176, 0.0763], ["C", "2i", 0.3112, 0.4678, 0.2659], ["C", "2i", 0.3452, 0.7179, 0.4113], ["C", "2i", 0.3808, 0.9966, 0.7078], ["C", "2i", 0.4606, 0.705, 0.101], ["H", "2i", 0.0172, 0.2618, 0.4441], ["H", "2i", 0.0613, 0.4644, 0.6376], ["H", "2i", 0.1072, 0.0483, 0.4803], ["H", "2i", 0.1352, 0.7066, 0.7331], ["H", "2i", 0.1627, 0.5743, 0.8998], ["H", "2i", 0.1909, 0.3028, 0.0318], ["H", "2i", 0.2047, 0.372, 0.77], ["H", "2i", 0.2183, 0.4451, 0.3429], ["H", "2i", 0.2272, 0.1611, 0.4071], ["H", "2i", 0.2481, 0.1489, 0.1846], ["H", "2i", 0.261, 0.7013, 0.5002], ["H", "2i", 0.2716, 0.3879, 0.5895], ["H", "2i", 0.2748, 0.6983, 0.8489], ["H", "2i", 0.2962, 0.439, 0.1664], ["H", "2i", 0.3097, 0.1012, 0.0141], ["H", "2i", 0.3403, 0.8412, 0.3992], ["H", "2i", 0.3865, 0.8786, 0.6965], ["H", "2i", 0.418, 0.9817, 0.8145], ["H", "2i", 0.4192, 0.3845, 0.8659], ["H", "2i", 0.43, 0.38, 0.3047], ["H", "2i", 0.443, 0.6877, 0.9974], ["H", "2i", 0.4652, 0.825, 0.0851], ["H", "2i", 0.4681, 0.6345, 0.4427], ["H", "2i", 0.4736, 0.023, 0.6325]]}}, "values": {"formation_energy_eV_per_atom": -0.194, "energy_above_hull_meV_per_atom": 57, "cohesive_energy_eV_per_atom": 4.0, "band_gap_eV": 3.76, "gap_is_direct": false, "least_direct_gap_eV": 3.78, "density_g_per_cm3": 1.1, "volume_Å3_per_atom": 9.8, "magnetic_order": "none", "covalent_groups_of_non_metals_per_formula_unit": {"C16H48Si8": 1}, "dimensions_of_bonding": 0, "is_polar": false, "nearest_neighbours_Å": {"C–H": 1.09, "Si–C": 1.88, "Si–Si": 2.35}, "neighbours": {"Si1": "2 C at 1.89 Å (107° apart) and 2 Si at 2.37 Å", "Si2": "4 Si (2 at 2.35 and 2 at 2.37 Å)", "Si3 and Si4": "3 C at 1.88 Å and 1 Si at 2.35 Å [SiC₃, with angles of 106, 107 and 109°]", "C1, C2, C3, C4, C5, C6, C7 and C8": "3 H at 1.09 Å and 1 Si at 1.88 to 1.89 Å", "H1, H2, H3, H4, H5, H6, H7, H8, H9, H10, H11, H12, H13, H14, H15, H16, H17, H18, H19, H20, H21, H22, H23 and H24": "1 C at 1.09 Å"}, "lowest_mixture_of_other_formulas": [{"formula": "CH4", "space_group": "I-43m", "share_of_atoms": 0.833, "formation_energy_eV_per_atom": -0.258, "structure_is_from": "the Materials Project"}, {"formula": "SiC", "space_group": "P6_3mc", "share_of_atoms": 0.111, "formation_energy_eV_per_atom": -0.324, "structure_is_from": "the Materials Project"}, {"formula": "Si", "share_of_atoms": 0.056}], "energy_above_that_mixture_meV_per_atom": 57}, "notes_on_the_results": {"notes": ["DFT reaches this structure both by itself and after a learned potential has taken the relaxation's first steps. No distortion of lower symmetry was looked for, except any that an order of spins or orbitals brings, so the crystal may be unstable against one.", "The crystal's relaxation moved far from the starting structure.", "The strongest bonds, judged by their lengths, form separate Si₈C₁₆H₄₈ groups, and the shortest contact between those is H–H at 2.20 Å. Between atoms other than H it is C–C at 3.69 Å.", "Another structure of this formula, one from the Materials Project in space group P-1 too, lies 1 meV per atom above the crystal, which counts as a tie, and has nearly the same volume.", "No moments survive from a start with parallel spins.", "The band gap is indirect, from the zone-boundary point k = (0.5, 0, 0) to a point near k = (0.61, 0.26, 0.37). At their nearest, the two edges' k-points lie 0.28 Å⁻¹ apart. The least direct gap lies at the zone-boundary point k = (0.5, 0, 0). Here k is in the reciprocal axes of the conventional cell."]}, "run_times": {"relaxation_and_ground_state": ["The learned potential PET-MAD, first guess at the structure, which DFT may not use (72 atoms): 29 s on 4 vCPUs (Intel Xeon).", "r²SCAN+rVV10 single point, 2 runs (72 atoms, 18 k-points, spin-polarised): 16 to 24 s each on 16 vCPUs (Intel Xeon).", "r²SCAN+rVV10 relaxation, 4 runs (72 atoms): from 16 s (18 k-points, 2 steps) to 1.9 min (18 k-points, 12 steps) on 16 vCPUs (Intel Xeon), summing to 3.4 min.", "r²SCAN+rVV10 single point with band energies, 2 runs (72 atoms, 18 k-points): 32 s (bands at 68 k-points) and 44 s (bands at 96 k-points) on 16 vCPUs (Intel Xeon).", "Together these used 87 vCPU-minutes."]}}